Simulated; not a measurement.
{"what": "The passage of one Pb atom through monolayer 1H-WS₂ with no defect.", "series": ["Metals through monolayer 1H-WS₂ with no defect (the metal changes)", "Pb through openings in monolayer 1H-WS₂ (the opening changes)", "Pb through sheets with no defect (the sheet changes)"], "method": "Plane-wave PAW DFT in our DFT code, with a smooth cutoff about 330 eV, Gaussian smearing of 0.01 eV, a dipole correction and a search for lower electronic states at each minimum and top. Structures, and every value that names no other method, are from r²SCAN+rVV10 on Γ alone, at its own lattice constant. The values of HSE06+rVV10, rev-vdW-DF2, RPBE are single points at those structures, and not their own minima or saddles. HSE06's rVV10 has our DFT code's own fitted damping. RPBE has no dispersion. Each value under energies includes the change that r²SCAN+rVV10 gave on a Γ-centred 3×3 k-mesh. The periodic cell is neutral, with one guest, and the sheet free-standing, with no substrate, metal film or field. Energies are static, with no zero-point or thermal terms, and with collinear spin and no spin–orbit coupling.", "search": "The learned potential PET-MAD-S 1.6 proposed the structures: it dropped the atom on up to ten spots of each face (or of one, where they're alike) and put it at 16 random places in the sheet, all within 2.4 Å of the cell's middle, and relaxed 6 ways through, of which 3 had their minima relaxed in DFT. The minima and tops given here were then relaxed in r²SCAN+rVV10, with every atom free and the cell fixed, the tops by a climbing elastic band. The atom was also dropped on any of the usual sites that those lacked in r²SCAN+rVV10 itself. The path is the lowest over all those hops, which may be joined through copies by symmetry. Hops that looked far lower than the highest weren't climbed. No path was tried on which the atom stays behind in place of one of the sheet's, so a lower route may exist.", "lab_check": "The barriers are unchecked, as we found no measured one for a metal's passage through a known opening. Against related measurements, mostly on supported sheets or bulk crystals, r²SCAN+rVV10 missed two of our marks. Taking a top under the free atom's energy plus 0.3 eV as passable, it gave 4 of 5 reported outcomes (3 of them inferred with DFT's help), but not the only one that was blocked, Au at bilayer silica. For K on graphene it gave a binding 46% (0.46 eV) stronger, and a height just over 7% lower, than those on graphite, against marks of 25% and 7%. It met our marks on 6 bond lengths in graphene's holes (1.2% off on average; 4 are EXAFS fits of N-doped carbon powders) and on adatoms' sites and magnetism (5 of 6 right, but not Co's site).", "known_errors": "The search can miss a lower path or minimum. A second one, with other random starts and twice the effort, moved 5 of 58 random cases' barriers by over 0.1 eV: one down by 0.4 eV (53%), and four up by 8 to 14%. Another learned potential led DFT to a barrier over 0.1 eV lower in 2 of 27 (by 4 to 5%), and to such a deeper minimum in 1 of 28 (by 7% of its binding). Cells about twice as large moved 10 barriers by 0.05 eV on average (1.5% of their mean, but 45% of the smallest), and their binding energies by up to 7%, though the cases that depend most on the k-mesh weren't among them. In 4 cases VASP, on the same structures, differed by up to 0.02 eV in the barrier (at most 8%) and up to 0.13 eV in the binding energy (29% of that one).", "definitions": "A minimum counts if the guest has pulled none of the sheet's atoms from its place, or else only where no other was found. A landing is the lowest such one that an atom dropped from that side relaxed into, which can lie within the sheet, or at which the proposed paths stopped at over 2.1 Å from the middle on that side, if the way from there has the same top. A barrier is the path's top over that landing, so it leaves out the energy to get away again afterwards. The binding energy is the free atom's and the empty sheet's, less that of the deepest minimum that counts, which needn't lie on the path. A height is over the sheet's middle plane, as that lies about the atom. The solid metal is fcc Pb.", "empty_sheet": {"cell": "W27S54", "unstrained_lattice_constant_A": 3.17, "faces_are_alike": true, "widest_straight_channel_radius_to_the_nuclei_A": 1.83, "cell_moment_muB": {"r²SCAN+rVV10": 0.0, "HSE06+rVV10": 0.0, "rev-vdW-DF2": 0.0, "RPBE": 0.0}, "highest_filled_and_lowest_empty_level_from_the_upper_vacuum_eV": {"r²SCAN+rVV10": [-5.95, -3.98], "HSE06+rVV10": [-6.19, -3.83]}}, "free_atom_moment_muB": {"r²SCAN+rVV10": 2.0, "HSE06+rVV10": 2.0, "rev-vdW-DF2": 2.0, "RPBE": 2.0}, "outcome": "In r²SCAN+rVV10 the cell's moment is 2 μB at the upper landing and 0 at the top, so the barrier assumes that the spin changes freely on the way.", "energies": {"barrier_from_above_eV": {"r²SCAN+rVV10": 8.29, "HSE06+rVV10": 7.87, "rev-vdW-DF2": 8.11, "RPBE": 8.69}, "binding_energy_eV": {"r²SCAN+rVV10": 0.95, "HSE06+rVV10": 0.94, "rev-vdW-DF2": 0.99, "RPBE": 0.43}, "top_over_the_free_atom_eV": {"r²SCAN+rVV10": 7.35, "HSE06+rVV10": 6.92, "rev-vdW-DF2": 7.12, "RPBE": 8.25}, "deepest_minimum_over_the_solid_metal_eV": {"r²SCAN+rVV10": 2.15}, "top_over_the_solid_metal_eV": {"r²SCAN+rVV10": 10.45}}, "agreement": {"barrier_from_above": "The 4 functionals span 0.82 eV (10% of r²SCAN+rVV10's value), and agree on the sign.", "binding_energy": "The 4 functionals span 0.56 eV (59% of r²SCAN+rVV10's value), and agree on the sign.", "top_over_the_free_atom": "The 4 functionals span 1.33 eV (18% of r²SCAN+rVV10's value), and agree on the sign."}, "rates": {"about": "log₁₀ of the passages a second of an atom at the upper landing, by Arrhenius's law with an assumed, and not calculated, attempt frequency of 10¹³ per second. It leaves out getting away on the far side, and the atom's leaving by easier ways.", "at_100_C": {"r²SCAN+rVV10": -99.0, "HSE06+rVV10": -93.3, "rev-vdW-DF2": -96.5, "RPBE": -104.4, "spread_in_decades": 11.1}, "at_400_C": {"r²SCAN+rVV10": -49.1, "HSE06+rVV10": -45.9, "rev-vdW-DF2": -47.7, "RPBE": -52.1, "spread_in_decades": 6.1}}, "landing_from_above": {"height_A": 4.24, "nearest_neighbours_A": {"S": [2.69]}, "guest_hirshfeld_moment_muB": 1.44, "guest_bader_charge_e": 0.25, "largest_move_of_a_sheet_atom_A": 0.02, "cell_moment_muB": {"r²SCAN+rVV10": 2.0, "HSE06+rVV10": 2.0, "rev-vdW-DF2": 2.0, "RPBE": 2.0}, "highest_filled_and_lowest_empty_level_from_the_upper_vacuum_eV": {"r²SCAN+rVV10": [-4.43, -3.84], "HSE06+rVV10": [-4.55, -3.7]}}, "top_of_the_path": {"height_A": -1.37, "nearest_neighbours_A": {"S": [2.3], "W": [2.58, 3.08, 3.09]}, "guest_hirshfeld_moment_muB": 0.0, "guest_bader_charge_e": 0.78, "sheet_bonds_opened": ["S–W from 2.41 to 3.40 Å", "S–W from 2.41 to 4.81 Å"], "sheet_bonds_made": ["S–W from 3.98 to 2.76 Å", "S–W from 3.98 to 2.53 Å"], "largest_move_of_a_sheet_atom_A": 1.37, "cell_moment_muB": {"r²SCAN+rVV10": 0.0, "HSE06+rVV10": 0.0, "rev-vdW-DF2": 0.0, "RPBE": 0.0}, "highest_filled_and_lowest_empty_level_from_the_upper_vacuum_eV": {"r²SCAN+rVV10": [-5.17, -4.52], "HSE06+rVV10": [-5.37, -4.39]}, "energy_of_bending_the_sheet_alone_eV": 9.45}, "path": {"about": "From above to below, in r²SCAN+rVV10, without the finer mesh. Energies count from the landing from above, and the images' include the smearing's entropy.", "steps": [{"minimum_eV": 0.0, "height_A": 4.24, "nearest_neighbours_A": {"S": [2.69]}}, {"hop": "climbed", "top_eV": 8.27, "images_height_A": [4.24, 3.56, 2.38, 0.82, -0.17, -1.37, -2.67, -3.78, -4.24], "images_eV": [0.0, 1.23, 4.69, 8.19, 8.16, 8.27, 2.67, 0.67, 0.0], "images_cell_moment_muB": [2.0, 2.0, 0.0, 0.0, 0.0, 0.0, 0.0, 2.0, 2.0]}, {"minimum_eV": 0.0, "height_A": -4.24, "nearest_neighbours_A": {"S": [2.69]}}], "higher_paths_tops_eV": [9.3, 9.3]}, "structures": {"about": "Cartesian positions in Å, from r²SCAN+rVV10, of the guest and of 24 of the sheet's atoms about its way.", "cell": [[14.265, 8.236, 0.0], [-14.265, 8.236, 0.0], [0.0, 0.0, 17.0]], "empty": ["W 3.17 1.83 0.00", "S -3.17 3.66 1.56", "S -3.17 3.66 -1.56", "W 0.00 1.83 0.00", "S 1.59 0.92 1.56", "S 1.59 0.92 -1.56", "W -1.58 4.58 0.00", "S 0.00 3.66 1.56", "S 0.00 3.66 -1.56", "W 1.59 4.58 0.00", "W 0.00 -3.66 0.00", "W -1.58 -0.92 0.00", "S 0.00 -1.83 1.56", "S 0.00 -1.83 -1.56", "W 1.59 -0.92 0.00", "S 3.17 -1.83 1.56", "S 3.17 -1.83 -1.56", "S -3.17 -1.83 1.56", "S -3.17 -1.83 -1.56", "S -4.76 0.92 1.56", "S -4.76 0.92 -1.56", "W -3.17 1.83 0.00", "S -1.58 0.92 1.56", "S -1.58 0.92 -1.56"], "landing_from_above": ["Pb -1.57 0.93 4.23", "W 3.17 1.83 0.00", "S -3.17 3.65 1.56", "S -3.17 3.67 -1.57", "W 0.02 1.84 -0.01", "S 1.58 0.92 1.56", "S 1.59 0.91 -1.57", "W -1.59 4.57 0.00", "S 0.00 3.65 1.56", "S 0.00 3.67 -1.57", "W 1.58 4.58 0.00", "W 0.00 -3.66 0.00", "W -1.58 -0.94 -0.01", "S 0.00 -1.83 1.56", "S 0.01 -1.84 -1.57", "W 1.58 -0.91 0.00", "S 3.17 -1.83 1.56", "S 3.17 -1.83 -1.56", "S -3.17 -1.83 1.56", "S -3.18 -1.84 -1.57", "S -4.75 0.92 1.56", "S -4.76 0.91 -1.57", "W -3.19 1.84 -0.01", "S -1.58 0.92 1.54", "S -1.59 0.92 -1.56"], "top_of_the_path": ["Pb -0.64 1.46 -1.69", "W 3.52 1.61 0.05", "S -3.13 3.54 1.36", "S -3.23 3.72 -1.72", "W 1.17 2.51 -0.19", "S 1.66 0.82 1.43", "S 2.10 0.76 -1.71", "W -1.63 4.70 -0.12", "S -0.04 3.78 1.43", "S 0.12 4.19 -1.71", "W 1.57 4.99 0.05", "W -0.02 -3.64 -0.06", "W -1.74 -1.07 -0.31", "S -0.08 -1.74 1.36", "S 0.03 -1.91 -1.72", "W 1.67 -1.02 -0.12", "S 3.16 -1.84 1.56", "S 3.32 -1.93 -1.58", "S -3.18 -1.80 1.47", "S -3.43 -2.08 -1.65", "S -4.73 0.89 1.47", "S -5.10 0.82 -1.65", "W -3.38 1.77 -0.31", "S -1.59 0.91 0.97", "S -2.54 0.36 -2.37"]}, "run_times": ["relaxation with r²SCAN+rVV10 in our DFT code (3 atoms): 5 s on 8 vCPUs (AMD EPYC).", "starting structures, relaxed by the learned potential PET-MAD-S 1.6 (81 atoms): 47 s on 4 vCPUs (AMD EPYC).", "r²SCAN+rVV10 relaxations in our DFT code, with searches for lower electronic states, 8 runs (81 to 82 atoms): 54 to 245 s each on 16 vCPUs (AMD EPYC).", "a search for resting places and paths, by the learned potential PET-MAD-S 1.6 (82 atoms): 1,786 s on 8 vCPUs (AMD EPYC).", "r²SCAN+rVV10 climbing elastic band in our DFT code, with a search for lower electronic states at its top, 3 runs (82 atoms): 1,042 to 2,160 s each on 16 vCPUs (AMD EPYC).", "single points in our DFT code, with searches for lower electronic states, by r²SCAN+rVV10, rev-vdW-DF2, RPBE, 4 runs (1 to 82 atoms): 110 to 563 s each on 16 vCPUs (AMD EPYC).", "HSE06+rVV10 single point in our DFT code, started from r²SCAN+rVV10's, with searches for lower electronic states, 4 runs (1 to 82 atoms): 18 to 26 s each on one H200.", "single points in our DFT code, with searches for lower electronic states, by r²SCAN+rVV10 (81 atoms): 148 s on 16 vCPUs (AMD EPYC).", "r²SCAN+rVV10 relaxation of the solid metal in our DFT code (1 atoms): 10 s on 8 vCPUs (AMD EPYC)."]}